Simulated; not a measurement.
{"step": "Si(CH3)3(N(C(CH3)(NCH3))(CH3))* → Me-amd* + Si(CH3)3*", "abbreviations": {"Me-amd": "N,N'-dimethylacetamidinate, C4H9N2"}, "face": "Co(0001)", "about": "Part of a network of reactions for the thermal atomic layer deposition of Co on itself. The slab was cut from the crystal at rev-vdW-DF2's lattice (a = 2.478, c = 4.003 Å), and is 6.0 Å thick, with its lowest 50% of atoms held. It's a magnet in rev-vdW-DF2, with up to 1.7 μB on an atom, and the learned potentials that proposed its structures take no spin. In rev-vdW-DF2's tests of this slab with Cl, CO and an adatom, a finer k-mesh than the energies' moved an energy of adsorption by up to 0.02 eV (1.2%), a wider cell (where the site was the same) by 0.01 eV (0.7%), and more held layers by 0.02 eV (0.9%), where the percentages are of those energies' mean size. r²SCAN+rVV10 makes the clean slab a stronger magnet than rev-vdW-DF2 does (1.80 μB an atom against 1.67), and can stand apart on it: counted from CH₄ and H₂, it puts a C atom 0.67 eV higher, against at most 0.13 on the pure metals without spin.", "method": "Plane-wave PAW DFT in our DFT code. rev-vdW-DF2 made the structures and vibrations, from starts that learned potentials proposed, and r²SCAN+rVV10, optB88-vdW and RPBE are single points on those structures. optB88-vdW is close kin to rev-vdW-DF2, so their agreement shows little, and RPBE has no dispersion, so it binds large fragments too weakly. A star marks what is adsorbed. Each fragment is alone in its cell on a clean face, where a film that grows is crowded and rough. Energies are electronic, with no zero-point energy unless they say so. The slab is Co100, with its lowest 50 atoms held, in a cell of 1.33 nm² by 25 Å, with a dipole correction. Its k-mesh is 2×2 shifted for structures and 2×2 shifted for energies, which are extrapolated from a Gaussian smearing of 0.2 eV. Each energy had a search for lower electronic states. rev-vdW-DF2's also tested for a magnet, and the other methods have spin only where it found one. Wavenumbers are with the slab held still, so by the reduced mass the stretch of a bond to one of its atoms is too low, by up to about half where that atom is much the lighter. Reactants and products are each at their lowest found, and apart, from runs that aren't among those timed here. For a metal complex that any cycle doses, a whole silane, H2, O2, O3 and N2O, that is only among the forms in which it lands from the gas. Free molecules and solids were relaxed in rev-vdW-DF2 too, in cells and meshes of their own, and each method has one cutoff for them and the slab. Atoms count as bonded within 1.22 times the sum of their covalent radii plus 0.1 Å, and hollows of different stacking aren't told apart.", "search": "The learned potential PET-MAD began 18 scans and 40 guesses with the bonds half made, and refined the lowest, which it also tried at 24 other places. Another learned potential climbed from 32 copies of the lowest tops. DFT tried 2 of the lowest paths, and a lower one may exist. Moves between sites and conformers are taken to be faster than the step. One calculator jumped between all these structures, which is the likely cause of any warning on its trajectory's energy.", "known_errors": ["Against 15 barriers of small molecules on Ru, Rh, Ir and NiAl, derived from measurements (three are those of functionals that match molecular beams, one of them RPBE), the mean absolute error was 0.41 eV (46% of the mean size) in rev-vdW-DF2, 0.50 (55%) in r²SCAN+rVV10, 0.35 (39%) in optB88-vdW and 0.16 (18%) in RPBE. On average rev-vdW-DF2 put the 7 from the gas 0.56 eV (77%) too low, the 5 splittings on the surface 0.29 eV (31%) too low and the 3 recombinations 0.28 eV (22%) too high. In rev-vdW-DF2, 29 differences between them of over 0.2 eV (0.87 on average) were 58% off, and 86% had the right sign. So rev-vdW-DF2 missed our pass mark (0.2 eV and 25%, with differences under 50% off and 85% right in sign). RPBE met it. Trends between faces are barely tested. No measured case had a halogen, a precursor or a large ligand, or was on Mo or a silicide.", "A random 162 steps were searched again on PET-MAD alone, about three times as hard and from another seed. In rev-vdW-DF2 its top was over 0.1 eV lower (about 14% of a typical barrier) in 24, and that much higher in 11. Only 10 of the lower ones were converged saddles that lead to the products, and those were at most 0.5 eV lower.", "As a test of the program alone, VASP made r²SCAN+rVV10 single points on the same structures for 1099 steps of smaller fragments without spin. Its barriers differed from our DFT code's by a mean 0.004 eV (0.6% of their mean size), and by at most 0.03."], "outcome": "The top is a saddle that was converged on DFT's forces, with a negative curvature along its mode. DFT relaxations from its two sides gave the structures before and after it. Those could stop at 0.05 eV/Å, so either may be a shelf and no true minimum.", "top_above_the_reactants_eV": {"rev-vdW-DF2": 0.93, "r²SCAN+rVV10": 0.97, "optB88-vdW": 1.01, "RPBE": 1.21, "range": "0.28 eV, 27% of their mean size (0.08 eV without RPBE)"}, "top_above_the_free_molecule_eV": {"rev-vdW-DF2": -0.46, "r²SCAN+rVV10": -0.69, "optB88-vdW": -0.43, "RPBE": 2.32, "range": "3.01 eV, 309% of their mean size (0.26 eV without RPBE)", "signs": "differ, but only by RPBE's"}, "reaction_energy_eV": {"rev-vdW-DF2": -0.59, "r²SCAN+rVV10": -0.67, "optB88-vdW": -0.54, "RPBE": -0.95, "range": "0.41 eV, 60% of their mean size (0.13 eV without RPBE)", "signs": "agree"}, "rates": {"about": "By transition-state theory, at kT/h over the highest in free energy of the top and the two sides, with no tunnelling, diffusion or count of equivalent paths. Where two fragments meet, a constant is per site, and is to be multiplied by both coverages. The adsorbate's atoms vibrate harmonically on a rigid slab, with imaginary modes and those under 50 cm⁻¹ raised to that, which understates the entropy of what is loosely bound.", "°C": [200, 300, 400], "forward": {"rev-vdW-DF2_zero_point_change_to_the_top_eV": -0.05, "rev-vdW-DF2_prefactor_over_the_top_at_300_°C_per_s": "2.9e+12", "log10_rate_constant_per_s": {"rev-vdW-DF2": [3.1, 4.7, 5.9], "r²SCAN+rVV10": [2.6, 4.4, 5.6], "optB88-vdW": [2.3, 4.1, 5.3], "RPBE": [0.1, 2.3, 3.8], "range": [3.0, 2.4, 2.1], "range_without_RPBE": [0.8, 0.6, 0.6]}}, "backward": {"rev-vdW-DF2_zero_point_change_to_the_top_eV": -0.01, "rev-vdW-DF2_prefactor_over_the_top_at_300_°C_per_s": "2.5e+10", "log10_rate_constant_per_s": {"rev-vdW-DF2": [-5.6, -2.8, -0.9], "r²SCAN+rVV10": [-6.9, -3.9, -1.8], "optB88-vdW": [-5.9, -3.1, -1.1], "RPBE": [-12.4, -8.5, -5.7], "range": [6.8, 5.7, 4.8], "range_without_RPBE": [1.3, 1.1, 0.9]}}, "from_the_gas": {"about": "Of an ideal gas that is trapped at every collision, and then either leaves or takes this step, on 15 sites a nm².", "collisions_per_site_and_s_at_10_Pa": [6400.0, 5800.0, 5400.0], "log10_chance_per_collision": {"rev-vdW-DF2": [-3.6, -4.5, -5.0], "r²SCAN+rVV10": [-1.2, -2.4, -3.3], "optB88-vdW": [-4.0, -4.8, -5.3], "RPBE": [-33.3, -29.0, -25.9], "range": [32.1, 26.6, 22.6], "range_without_RPBE": [2.8, 2.4, 2.0]}}}, "in_rev-vdW-DF2": {"apart": {"Si(CH3)3(N(C(CH3)(NCH3))(CH3))*": "N to 2 Co; C to 1 Co; N to 1 Co", "Me-amd*": "N to 2 Co; N to 1 Co", "Si(CH3)3*": "Si to 3 Co"}, "along_the_path": {"before": {"eV_against_the_top_on_the_structures_mesh": -0.83, "parting_N11–Si16_Å": 1.85, "bonded": "N to 2 Co; C to 1 Co; N to 1 Co"}, "top": {"eV_against_the_top_on_the_structures_mesh": 0.0, "parting_N11–Si16_Å": 2.2, "bonded": "N to 2 Co (×2); C to 1 Co; Si to 1 Co"}, "after": {"eV_against_the_top_on_the_structures_mesh": -1.39, "parting_N11–Si16_Å": 5.2, "bonded": "N to 2 Co (×2); C to 1 Co; Si to 3 Co"}}, "at_the_top": {"bonds_to_the_slab_Å": {"N5–Co(s)": [1.98, 2.04], "C6–Co(s)": [2.01], "N11–Co(s)": [2.08, 2.17], "Si16–Co(s)": [2.62]}, "own_bonds_Å": {"C1–N5": 1.48, "N5–C6": 1.41, "C6–C7": 1.51, "C6–N11": 1.44, "N11–C12": 1.49, "N11–Si16": 2.2, "Si16–C17": 1.89, "Si16–C21": 1.89, "Si16–C25": 1.91}, "bader_charge_e": -0.48, "bader_charges_e": {"C1": 0.3, "N5": -1.05, "C6": 0.56, "C7": 0.02, "N11": -1.13, "C12": 0.24, "Si16": 2.42, "C17": -0.7, "C21": -0.72, "C25": -0.65}, "work_function_eV": {"clean": 5.22, "with_it": 3.92}, "d_band_centre_of_the_bonded_atoms_when_clean_eV": -1.39, "moment_of_the_cell_μB": {"clean": 165.6, "with_it": 164.11}, "largest_move_of_a_slab_atom_Å": 0.28, "wavenumbers_cm-1": "191i 67 72 88 113 121 145 152 156 180 192 199 207 215 219 242 251 261 272 282 287 328 339 355 394 467 528 559 597 629 655 675 707 732 738 805 810 827 869 977 997 1019 1059 1069 1076 1114 1168 1225 1228 1229 1242 1344 1348 1368 1376 1380 1387 1391 1401 1401 1416 1417 1428 1433 1437 1452 2758 2805 2862 2896 2915 2916 2932 2947 2959 2974 2979 2997 3006 3014 3020 3031 3037 3047", "structure_Å": "C1 0.00 0.00 2.73; H2 -0.14 -1.02 2.33; H3 1.03 0.07 3.12; H4 -0.71 0.13 3.56; N5 -0.25 0.98 1.65; C6 -0.13 2.35 1.98; C7 0.93 2.75 2.98; H8 1.21 3.80 2.88; H9 1.84 2.15 2.78; H10 0.62 2.56 4.02; N11 -1.33 3.14 1.90; C12 -1.26 4.46 2.59; H13 -0.55 5.14 2.07; H14 -0.93 4.36 3.63; H15 -2.25 4.93 2.56; Si16 -3.16 2.25 2.75; C17 -4.66 3.37 3.01; H18 -5.48 3.15 2.31; H19 -5.03 3.18 4.03; H20 -4.44 4.45 2.92; C21 -3.72 0.44 2.78; H22 -4.33 0.34 3.70; H23 -4.38 0.12 1.95; H24 -2.88 -0.27 2.84; C25 -2.36 2.34 4.48; H26 -3.03 1.78 5.15; H27 -1.36 1.88 4.57; H28 -2.30 3.36 4.88; Co(s) -1.40 0.73 0.06; Co(s) 1.05 0.82 0.08; Co(s) -0.14 3.06 0.10; Co(s) -2.62 2.94 0.28"}}, "notes": ["Si(CH3)3(N(C(CH3)(NCH3))(CH3))* is taken as it lands from the gas, with no full bond from its Si to the slab. A form with one may be much lower, and may be the one in which it lands on another face.", "Whatever has over nine atoms other than H is in a wider cell than the rest. Each energy is taken against its own cell's clean slab.", "In RPBE the reactant lies above the free molecule at this structure, so that method's rates here mean little."], "run_times": ["a search for a fragment's poses with the learned potential PET-MAD (128 atoms): 1,685 s on 16 vCPUs (AMD EPYC).", "a search for a step's saddles with the learned potential PET-MAD (128 atoms): 3,052 s on 16 vCPUs (AMD EPYC).", "rev-vdW-DF2 search for a saddle and its ends in our DFT code, with the learned potential PET-MAD choosing the steps, 2 runs (128 atoms): 2,421 to 4,798 s each on 16 vCPUs (AMD EPYC, Intel Xeon).", "rev-vdW-DF2 relaxation of a slab in our DFT code (100 atoms): 225 s on 16 vCPUs (AMD EPYC).", "rev-vdW-DF2 single point on a slab in our DFT code, with a search for lower electronic states, 3 runs (100 to 128 atoms): 552 to 936 s each on 16 vCPUs (Intel Xeon).", "r²SCAN+rVV10 single point on a slab in our DFT code, with a search for lower electronic states, 2 runs (100 to 128 atoms): 836 to 986 s each on 16 vCPUs (AMD EPYC, Intel Xeon).", "optB88-vdW single point on a slab in our DFT code, with a search for lower electronic states, 2 runs (100 to 128 atoms): 289 to 516 s each on 16 vCPUs (AMD EPYC).", "RPBE single point on a slab in our DFT code, with a search for lower electronic states, 2 runs (100 to 128 atoms): 297 to 459 s each on 16 vCPUs (AMD EPYC).", "searches for saddles and their ends with a learned potential, and not DFT (128 atoms): 37 s on one shared H100.", "rev-vdW-DF2 force constants of an adsorbate by finite differences in our DFT code, 5 runs (128 atoms): 1,989 to 3,545 s each on 16 vCPUs (AMD EPYC, Intel Xeon)."]}